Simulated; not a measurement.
{"material": "amorphous Ga₀.₈Ti₀.₂O₁.₆ on GaN", "family": "amorphous insulators on GaN and silicon carbide", "design": {"channel": "GaN", "host": "Ga", "guest": "Ti", "share": 0.2, "nitrogen": 0}, "what": "one cell of amorphous Ga₀.₈Ti₀.₂O₁.₆", "formula": "Ga36Ti9O72", "method": "Quenched from the melt with the learned potential PET-MAD, which also gave the vibrations, and relaxed with its cell in r²SCAN (our DFT code). The gap with vibrations is from one snapshot, so its difference from the gap at rest is noisy. A gap is at Γ. It passes over one filled level for every 20 anions, and up to as many empty ones that are spread over fewer than ten atoms. The optical permittivity is from r²SCAN in VASP.", "check_against_measurements": {"summary": "Barriers for holes were compared with 18 photoemission values from three groups, mostly of simple oxides on GaN. A change of insulator within one group's values was 0.63 eV off, against 1.03 eV for predicting no change, but among the metal oxides alone it was hardly better than predicting no change. Barriers for electrons failed the same check (1.6 eV off, no better than no change), and oxynitrides, the interface's own dipole and the other properties are unchecked.", "properties": {"barrier for holes": {"bar": "missed, with an error in a change of 0.63 eV, where 0.5 was allowed and predicting no change gives 1.03", "least_change_taken_as_resolved": "0.65 eV"}}, "failed": {"barrier for electrons": "an error in a change of 1.63 eV, against a bar of 0.50 and 1.60 for predicting no change"}}, "known_limit": "Against 12 measured cases on GaN and SiC, ten of this method's conduction edges were within about 0.8 eV, as often high as low. MgO's was about 3 eV too low, and that of an oxide of Al and Ti 1.5 eV too high. So a change in the barrier for electrons between insulators was no better than predicting none.", "caveats": ["By our own rule, a cell is partly crystallised if its cations' strongest Bragg peak is over half a perfect crystal's. Glassy ones have 0.15 to 0.4 of it, and some lie between.", "The hybrid's gaps of these glasses can miss those of real films by about 2 eV either way. Silica's is 9.9 eV against a measured 8.9 (Afanas'ev and Stesmans, 2000), and MgO's barriers on GaN are 2.3 eV for holes and 0.1 for electrons, against a measured 1.2 and 2.8 (Supardan and colleagues, 2019)."], "quench_ps": 14.1, "partly_crystallised": false, "density_g_cm3": 4.641, "optical_permittivity_zz": 3.666, "gap_ev": {"r2scan": 3.421, "hse06": 4.588, "dielectric_dependent_pbe0": 5.563, "dielectric_dependent_pbe0_with_vibrations": 5.238}, "cations": {"Ga": {"anions_around": 4.444, "median_bond_angstrom": 1.885}, "Ti": {"anions_around": 5.333, "median_bond_angstrom": 1.942}}, "largest_force_left_ev_angstrom": 0.054, "structure_from_learned_potential": {"lattice_angstrom": [[11.352, 0.0, 0.0], [0.0, 11.352, 0.0], [0.0, 0.0, 11.352]], "sites_fractional": [["Ga", 0.8002, 0.8089, 0.5402], ["O", 0.0806, 0.0419, 0.4783], ["Ga", 0.0507, 0.3339, 0.2815], ["O", 0.7753, 0.5991, 0.1917], ["O", 0.5674, 0.6908, 0.2879], ["O", 0.025, 0.2091, 0.6466], ["O", 0.1613, 0.9273, 0.6827], ["Ga", 0.3671, 0.186, 0.4627], ["O", 0.0976, 0.394, 0.4266], ["Ga", 0.7979, 0.9351, 0.7944], ["O", 0.9271, 0.4313, 0.604], ["O", 0.7778, 0.9382, 0.9617], ["O", 0.2758, 0.5561, 0.5345], ["O", 0.2332, 0.9282, 0.8973], ["Ga", 0.1786, 0.7785, 0.2834], ["O", 0.128, 0.4253, 0.1678], ["O", 0.7179, 0.2819, 0.2658], ["O", 0.9831, 0.5667, 0.0098], ["O", 0.5471, 0.2849, 0.9712], ["O", 0.5594, 0.4588, 0.3853], ["O", 0.4166, 0.0887, 0.8545], ["O", 0.6879, 0.0459, 0.3529], ["O", 0.7399, 0.8612, 0.1897], ["O", 0.3649, 0.723, 0.8667], ["O", 0.7727, 0.1324, 0.6127], ["Ga", 0.0071, 0.412, 0.0488], ["Ti", 0.4675, 0.7913, 0.1941], ["O", 0.2638, 0.5143, 0.9866], ["Ga", 0.6497, 0.837, 0.9507], ["Ga", 0.8797, 0.9235, 0.0938], ["Ti", 0.0302, 0.0635, 0.3188], ["O", 0.5338, 0.8421, 0.0602], ["Ga", 0.45, 0.2614, 0.8404], ["O", 0.5808, 0.0876, 0.1084], ["O", 0.0754, 0.3482, 0.9168], ["O", 0.1852, 0.3945, 0.703], ["Ga", 0.564, 0.31, 0.3115], ["Ga", 0.6235, 0.4785, 0.5305], ["O", 0.8582, 0.2765, 0.8207], ["O", 0.8289, 0.7153, 0.4112], ["O", 0.3192, 0.8475, 0.2224], ["Ga", 0.6227, 0.1951, 0.5818], ["Ga", 0.2728, 0.0079, 0.2312], ["O", 0.5323, 0.5379, 0.9355], ["Ga", 0.8299, 0.6193, 0.0409], ["O", 0.9111, 0.5886, 0.7822], ["O", 0.1219, 0.1202, 0.8581], ["O", 0.878, 0.9439, 0.5147], ["Ga", 0.8057, 0.3677, 0.7032], ["O", 0.8938, 0.0478, 0.2119], ["Ga", 0.3939, 0.6111, 0.9726], ["O", 0.9208, 0.7656, 0.0908], ["O", 0.5883, 0.4388, 0.1704], ["Ga", 0.4356, 0.0568, 0.6959], ["Ga", 0.1728, 0.6836, 0.5215], ["Ga", 0.2691, 0.0911, 0.9308], ["Ga", 0.0708, 0.353, 0.5893], ["Ga", 0.6336, 0.9806, 0.2102], ["Ga", 0.558, 0.8233, 0.6801], ["O", 0.0093, 0.6614, 0.5631], ["O", 0.3367, 0.4915, 0.2702], ["Ga", 0.4965, 0.5433, 0.2538], ["Ga", 0.0306, 0.6822, 0.7285], ["Ga", 0.6233, 0.4239, 0.0106], ["O", 0.6321, 0.9112, 0.7992], ["O", 0.9186, 0.1679, 0.4127], ["O", 0.9337, 0.0086, 0.7527], ["O", 0.1691, 0.6966, 0.1292], ["O", 0.0083, 0.9676, 0.9968], ["O", 0.8176, 0.7896, 0.7039], ["O", 0.1924, 0.6985, 0.694], ["O", 0.3881, 0.4162, 0.7926], ["O", 0.5548, 0.0336, 0.5831], ["O", 0.3139, 0.1, 0.5958], ["O", 0.2193, 0.8305, 0.46], ["O", 0.1564, 0.6356, 0.357], ["O", 0.6976, 0.3429, 0.5798], ["Ga", 0.0096, 0.2309, 0.8133], ["O", 0.6332, 0.8243, 0.5311], ["Ti", 0.2749, 0.8183, 0.779], ["Ti", 0.9149, 0.0864, 0.5724], ["Ti", 0.0655, 0.9604, 0.855], ["O", 0.5164, 0.9138, 0.3057], ["O", 0.0616, 0.7767, 0.8636], ["Ti", 0.4586, 0.1827, 0.0834], ["Ti", 0.2091, 0.9756, 0.5394], ["O", 0.1173, 0.935, 0.2541], ["O", 0.7799, 0.4493, 0.0331], ["O", 0.8484, 0.4725, 0.3697], ["O", 0.404, 0.8819, 0.6885], ["O", 0.3075, 0.0611, 0.3775], ["O", 0.5084, 0.2192, 0.6968], ["O", 0.4425, 0.2532, 0.2183], ["O", 0.4911, 0.4984, 0.6185], ["O", 0.9248, 0.343, 0.1764], ["Ga", 0.0551, 0.7159, 0.0174], ["Ga", 0.7346, 0.7236, 0.2808], ["O", 0.3172, 0.3375, 0.4905], ["O", 0.5899, 0.6795, 0.7414], ["Ti", 0.7611, 0.6322, 0.7685], ["O", 0.3132, 0.2587, 0.9446], ["Ga", 0.3346, 0.4326, 0.6294], ["O", 0.7353, 0.694, 0.927], ["Ga", 0.5343, 0.5251, 0.7715], ["Ga", 0.2317, 0.3897, 0.8779], ["Ga", 0.8002, 0.1517, 0.3064], ["Ga", 0.5857, 0.9578, 0.4475], ["O", 0.3203, 0.078, 0.093], ["O", 0.5289, 0.2139, 0.4419], ["O", 0.6983, 0.4754, 0.7831], ["O", 0.4114, 0.6427, 0.1318], ["Ga", 0.7834, 0.4309, 0.2135], ["Ti", 0.8837, 0.5568, 0.4926], ["O", 0.7454, 0.5821, 0.5788], ["Ga", 0.2462, 0.4706, 0.4021], ["Ga", 0.2336, 0.5457, 0.1504], ["O", 0.1107, 0.1827, 0.2628]]}, "structure_after_r2scan": {"lattice_angstrom": [[11.587, -0.017, -0.171], [-0.017, 11.378, 0.115], [-0.171, 0.115, 11.111]], "sites_fractional": [["Ga", 0.7986, 0.8213, 0.5312], ["O", 0.0859, 0.0485, 0.4806], ["Ga", 0.0596, 0.3314, 0.283], ["O", 0.7587, 0.5945, 0.1947], ["O", 0.5618, 0.695, 0.2845], ["O", 0.0183, 0.2088, 0.6489], ["O", 0.1705, 0.9322, 0.6826], ["Ga", 0.3746, 0.1916, 0.4578], ["O", 0.1025, 0.3914, 0.4304], ["Ga", 0.7946, 0.9417, 0.7879], ["O", 0.9313, 0.4351, 0.6121], ["O", 0.7767, 0.9386, 0.9583], ["O", 0.2788, 0.5588, 0.5455], ["O", 0.2304, 0.9216, 0.903], ["Ga", 0.1793, 0.7766, 0.2869], ["O", 0.1354, 0.4251, 0.1679], ["O", 0.7199, 0.2885, 0.2636], ["O", 0.9712, 0.5633, 0.0156], ["O", 0.5418, 0.2841, 0.9739], ["O", 0.5747, 0.4624, 0.3819], ["O", 0.4096, 0.0858, 0.8536], ["O", 0.684, 0.0501, 0.3415], ["O", 0.738, 0.8615, 0.1901], ["O", 0.3747, 0.7276, 0.8624], ["O", 0.7713, 0.1107, 0.6159], ["Ga", 0.0149, 0.4118, 0.0478], ["Ti", 0.4617, 0.7941, 0.1864], ["O", 0.2649, 0.5139, 0.9799], ["Ga", 0.6494, 0.838, 0.9453], ["Ga", 0.8753, 0.9195, 0.0967], ["Ti", 0.0292, 0.0604, 0.3191], ["O", 0.5366, 0.8455, 0.0551], ["Ga", 0.449, 0.2569, 0.8398], ["O", 0.5742, 0.0893, 0.0972], ["O", 0.0803, 0.3478, 0.9166], ["O", 0.1891, 0.3865, 0.7019], ["Ga", 0.5659, 0.3149, 0.3043], ["Ga", 0.63, 0.4698, 0.534], ["O", 0.8636, 0.2742, 0.8291], ["O", 0.8255, 0.7163, 0.4121], ["O", 0.3155, 0.8436, 0.2241], ["Ga", 0.6291, 0.1906, 0.587], ["Ga", 0.2723, 0.0035, 0.2346], ["O", 0.5326, 0.5395, 0.9323], ["Ga", 0.82, 0.6149, 0.0442], ["O", 0.9078, 0.5958, 0.7817], ["O", 0.1192, 0.1146, 0.8652], ["O", 0.8919, 0.944, 0.5015], ["Ga", 0.812, 0.3744, 0.7135], ["O", 0.8918, 0.0473, 0.2111], ["Ga", 0.3948, 0.6073, 0.9647], ["O", 0.9123, 0.76, 0.099], ["O", 0.5513, 0.4322, 0.1658], ["Ga", 0.4395, 0.0566, 0.6947], ["Ga", 0.1749, 0.6858, 0.531], ["Ga", 0.268, 0.0862, 0.9302], ["Ga", 0.0683, 0.3527, 0.5923], ["Ga", 0.6304, 0.9785, 0.1963], ["Ga", 0.5581, 0.8279, 0.6683], ["O", 0.0126, 0.6632, 0.5659], ["O", 0.3351, 0.5035, 0.2772], ["Ga", 0.4921, 0.5472, 0.2573], ["Ga", 0.0312, 0.6833, 0.7332], ["Ga", 0.614, 0.4215, 0.0179], ["O", 0.6308, 0.9141, 0.7915], ["O", 0.9165, 0.1686, 0.412], ["O", 0.9365, 0.003, 0.7541], ["O", 0.1627, 0.6935, 0.1314], ["O", 0.0071, 0.9597, 0.0066], ["O", 0.8103, 0.7968, 0.6977], ["O", 0.19, 0.7029, 0.7057], ["O", 0.3892, 0.4103, 0.7927], ["O", 0.5504, 0.0333, 0.5769], ["O", 0.3175, 0.1092, 0.5961], ["O", 0.2197, 0.8316, 0.4634], ["O", 0.1537, 0.635, 0.366], ["O", 0.7072, 0.3358, 0.5877], ["Ga", 0.0112, 0.2275, 0.8188], ["O", 0.6351, 0.8333, 0.5192], ["Ti", 0.2806, 0.8256, 0.7782], ["Ti", 0.916, 0.0852, 0.5713], ["Ti", 0.0625, 0.9542, 0.8637], ["O", 0.5126, 0.9188, 0.2928], ["O", 0.0457, 0.7775, 0.8687], ["Ti", 0.4509, 0.1826, 0.0851], ["Ti", 0.2164, 0.9816, 0.5374], ["O", 0.118, 0.9352, 0.2578], ["O", 0.7677, 0.4459, 0.0415], ["O", 0.8658, 0.4763, 0.3703], ["O", 0.4055, 0.8844, 0.6813], ["O", 0.3133, 0.0595, 0.3809], ["O", 0.5201, 0.2107, 0.7041], ["O", 0.4396, 0.239, 0.2286], ["O", 0.4983, 0.486, 0.6173], ["O", 0.9329, 0.3431, 0.1762], ["Ga", 0.0417, 0.713, 0.0248], ["Ga", 0.7261, 0.7219, 0.2807], ["O", 0.3243, 0.3424, 0.4844], ["O", 0.5919, 0.6815, 0.7279], ["Ti", 0.7609, 0.6384, 0.7624], ["O", 0.3136, 0.2538, 0.9469], ["Ga", 0.3394, 0.427, 0.6288], ["O", 0.7323, 0.6955, 0.9246], ["Ga", 0.5418, 0.5281, 0.7682], ["Ga", 0.2347, 0.3848, 0.8751], ["Ga", 0.7989, 0.152, 0.3007], ["Ga", 0.5805, 0.9676, 0.4361], ["O", 0.3188, 0.0732, 0.0948], ["O", 0.5349, 0.222, 0.4446], ["O", 0.7031, 0.4801, 0.7857], ["O", 0.4057, 0.6465, 0.125], ["Ga", 0.7989, 0.4291, 0.2184], ["Ti", 0.8866, 0.5627, 0.4967], ["O", 0.7482, 0.5768, 0.5776], ["Ga", 0.2421, 0.4806, 0.4061], ["Ga", 0.2384, 0.5478, 0.1451], ["O", 0.1091, 0.1794, 0.2628]]}, "run_times": ["r²SCAN and HSE06 on the channel's crystal in our DFT code (4 atoms): 11 s on 16 vCPUs (Intel Xeon).", "melt, quench and vibrations of the glass with PET-MAD, 6 runs (117 atoms): 940 to 2,335 s each on 4 vCPUs (AMD EPYC, Intel Xeon).", "r²SCAN relaxation of the glass in our DFT code, 6 runs (117 atoms): 275 to 607 s each on 16 vCPUs (Intel Xeon).", "levels of the glass in our DFT code, once with HSE06 and twice with dielectric-dependent PBE0, 6 runs (117 atoms): 354 to 518 s each on 16 vCPUs (AMD EPYC, Intel Xeon).", "melt and quench of the insulator on the channel with PET-MAD, 10 runs (307 atoms): 1,610 to 1,977 s each on 16 vCPUs (AMD EPYC).", "r²SCAN relaxation of the stack in our DFT code, 10 runs (397 atoms): 468 to 921 s each on 16 vCPUs (AMD EPYC, Intel Xeon)."]}